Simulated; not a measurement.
{"formula": "Ca4In3Sn", "space_group": "P4/mmm", "property": "relaxed structure and formation energy", "method": {"name": "r²SCAN", "program": "dft", "known_error": "On alloys and other crystals with few anions or none in our tests, it missed measured formation enthalpies by 0.05 eV per atom and volumes by 1.5% on average. Its competing phases and elements may have used any of our builds. Put on one zero, their energies agreed within 0.13 meV per atom in nine of ten, but about one magnetic run in fifty ended in another state."}, "notes": ["A learned potential took the relaxation's first steps, and DFT finished it. No distortion of lower symmetry was looked for, except any that an order of spins or orbitals brings, so the crystal may be unstable against one.", "The values with spin–orbit coupling rest on a further run, with no atom moved. All the others leave it out.", "The hull is built from a list of measured and predicted phases of these elements, in the same method. Most of those were relaxed by a learned potential and then loosely by DFT, which in a few left the potential's cell as it was.", "The states at the Fermi level are averaged over about 0.1 eV.", "A label such as Ca1 counts that element's sites, in the structure's order.", "The formation energy is relative to fcc Ca, tetragonal In and grey Sn.", "Our list of phases has no other structure of this formula, so none was compared.", "r²SCAN puts grey tin, the reference for Sn, about 0.1 eV per atom too far below white tin, the metal (against the real difference in Mehl et al., arXiv:2010.07168). So a metal's formation energy can be about 0.1 eV too high for each Sn atom, as our fit to measured intermetallics also finds, with a wide scatter. That changes its energy above the hull only where elemental Sn is a competing phase."], "structure": {"cell": {"a": 3.851, "c": 15.265}, "sites": [["Ca", "2g", 0, 0, 0.125], ["Ca", "2g", 0, 0, 0.3763], ["In", "1c", 0.5, 0.5, 0], ["In", "2h", 0.5, 0.5, 0.2478], ["Sn", "1d", 0.5, 0.5, 0.5]], "relaxed_in": "r²SCAN", "before_relaxation": {"source": "a calculated one from the Alexandria database", "space_group": "P4/mmm", "cell": {"a": 3.842, "c": 15.54}, "sites": [["Ca", "2g", 0, 0, 0.124], ["Ca", "2g", 0, 0, 0.3729], ["In", "1c", 0.5, 0.5, 0], ["In", "2h", 0.5, 0.5, 0.2458], ["Sn", "1d", 0.5, 0.5, 0.5]]}}, "values": {"formation_energy_eV_per_atom": -0.598, "energy_above_hull_meV_per_atom": 58, "cohesive_energy_eV_per_atom": 2.95, "band_gap_eV": 0.0, "states_at_fermi_level_per_eV_per_atom": 0.43, "unenhanced_sommerfeld_coefficient_mJ_per_K2_per_mol_of_atoms": 1.01, "density_g_per_cm3": 4.57, "volume_Å3_per_atom": 28.3, "magnetic_order": "none", "formation_energy_with_spin_orbit_eV_per_atom": -0.602, "band_gap_with_spin_orbit_eV": 0.0, "states_at_fermi_level_with_spin_orbit_per_eV_per_atom": 0.43, "dimensions_of_bonding": 3, "is_polar": false, "nearest_neighbours_Å": {"Ca–In": 3.31, "Ca–Sn": 3.31}, "neighbours": {"Ca1": "8 In (4 at 3.31 and 4 at 3.33 Å) and 6 Ca (1 at 3.82, 1 at 3.84 and 4 at 3.85 Å)", "Ca2": "4 Sn at 3.31 Å, 4 In at 3.36 Å and 6 Ca (1 at 3.78, 1 at 3.84 and 4 at 3.85 Å)", "In1": "8 Ca at 3.33 Å", "In2": "8 Ca (4 at 3.31 and 4 at 3.36 Å)", "Sn": "8 Ca at 3.31 Å [cube]"}, "shortest_distances_of_other_pairs_Å": {"In–In": 3.78, "In–Sn": 3.85, "Sn–Sn": 3.85}, "lowest_mixture_of_other_formulas": [{"formula": "CaIn2", "space_group": "P6_3/mmc", "share_of_atoms": 0.375, "formation_energy_eV_per_atom": -0.594, "structure_is_from": "the Materials Project"}, {"formula": "Ca2Sn", "space_group": "Pnma", "share_of_atoms": 0.375, "formation_energy_eV_per_atom": -0.766, "structure_is_from": "the Materials Project"}, {"formula": "CaIn", "space_group": "I4/mmm", "share_of_atoms": 0.25, "formation_energy_eV_per_atom": -0.586, "structure_is_from": "the Materials Project"}], "energy_above_that_mixture_meV_per_atom": 58}, "notes_on_the_results": {"notes": ["The relaxed crystal is itself among the listed phases, one from Alexandria.", "No lower state came from starting with parallel or opposed spins."]}, "run_times": {"relaxation_and_ground_state": ["The learned potential PET-MAD, first guess at the structure, which DFT may not use (8 atoms): 15 s on 4 vCPUs (AMD EPYC).", "r²SCAN single point, 9 runs (8 atoms): from 10 s (200 k-points, light settings) to 22 s (243 k-points, spin-polarised, light settings) on 4 vCPUs (AMD EPYC), summing to 2.0 min.", "r²SCAN single point, 5 runs (16 atoms, spin-polarised, light settings): from 7 s to 12 s (both of those: 100 k-points) on 16 vCPUs (AMD EPYC), summing to 51 s.", "r²SCAN relaxation (8 atoms, 196 k-points, 4 steps): 20 s on 4 vCPUs (AMD EPYC).", "r²SCAN relaxation (8 atoms, 392 k-points, 6 steps): 15 s on 16 vCPUs (AMD EPYC).", "r²SCAN single point with band energies (8 atoms, 196 k-points, bands at 111 k-points): 7 s on 16 vCPUs (AMD EPYC).", "r²SCAN single point with density of states (8 atoms, 98 k-points, 784-point k-mesh for the density of states): 23 s on 4 vCPUs (AMD EPYC).", "r²SCAN+SOC single point with density of states (8 atoms, 98 k-points, 784-point k-mesh for the density of states): 31 s on 16 vCPUs (AMD EPYC).", "Together these used 40 vCPU-minutes."]}}